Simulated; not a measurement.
{"formula": "Tl2NiInF6", "space_group": "Fm-3m", "property": "electric field gradients and quadrupole couplings", "method": {"name": "r²SCAN+U (U = 2.4 eV on Ni)", "program": "dft", "known_error": "In our tests on 74 crystals, none a known magnet or with a U, 83 quadrupole couplings lay typically 10% from the measured ones, but small ones can be far off, and in four salts with nearly degenerate d orbitals Fe's Mössbauer splittings were mostly 1.6 to 3 times too large."}, "notes": ["The gradients are for atoms at rest. Vzz is the tensor's principal value of largest size.", "Spin–orbit coupling is left out, which can move the gradients at and beside Tl and In. In our tests it moved some heavy elements' by next to nothing, and Bi's in Bi₂Se₃ by over half.", "The gradients are those of the magnetic state, whose order, uneven filling of the orbitals or slight distortion can give a site a gradient or an asymmetry that the structure's symmetry forbids. Where it makes a site's atoms differ, the largest is given.", "The remaining notes are on the crystal's structure and ground state.", "In our tests on five chlorides and bromides, the gap in r²SCAN with a U was up to 1.5 eV too narrow. We have tested no fluoride, whose gap may be several eV too narrow.", "r²SCAN+U can choose the wrong magnetic order, or give one to a crystal that really has none."], "caution": "The crystal's structure or ground state is in some doubt; see the notes after the results.", "structure": {"cell": {"a": 8.562}, "sites": [["Tl", "8c", 0.25, 0.25, 0.25], ["Ni", "4a", 0, 0, 0], ["In", "4b", 0.5, 0.5, 0.5], ["F", "24e", 0.2362, 0, 0]], "relaxed_in": "r²SCAN+U (U = 2.4 eV on Ni)", "starting_structure": "a calculated one from the Alexandria database"}, "values": {"sites": {"Tl": {"Vzz_1e21_V_per_m2": 0.0}, "Ni": {"Vzz_1e21_V_per_m2": 0.0}, "In": {"Vzz_1e21_V_per_m2": 0.0}, "F": {"Vzz_1e21_V_per_m2": 9.17, "asymmetry": 0.0, "Vzz_axis": "along ⟨100⟩ (along its bonds to In and Ni)"}}}, "ground_state": {"method": "r²SCAN+U", "program": "dft", "energy_above_hull_meV_per_atom": 129, "magnetic_order": "ferromagnetic"}, "notes_on_the_results": {"notes": ["Among the atoms of F, Vzz lies along 3 different directions.", "By Löwdin's projections, F's p orbital along the axis of Vzz holds 1.81 electrons, and the two across it 1.92 each on average. These counts move charge from anions to cations, so they compare only between sites with like neighbours, and to about 0.03 electron. In our tests an imbalance of under 0.2 electron followed the gradient poorly.", "The remaining notes are on the crystal's structure and ground state.", "The lowest calculated mixture of competing phases rests on the fitted energy of Ni, with which that metal's compounds are usually off by 0.1 eV for each of its atoms, and seldom by over 0.3. Alloys and other metal-rich compounds of Ni are left out in r²SCAN+U, and one of them might lower the mixture.", "The electrons with a U may settle in several states, and this is the lowest that a search found in this cell."]}, "run_times": {"this_property": ["r²SCAN+U single point with electric field gradients (10 atoms, 6×6×6 k-mesh, spin-polarised): 10 s on 4 vCPUs (AMD EPYC).", "r²SCAN+U single point (10 atoms, 6×6×6 k-mesh, spin-polarised): 9 s on 4 vCPUs (AMD EPYC).", "Together these used 76 vCPU-seconds."]}}